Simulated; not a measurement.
{"material": "amorphous Ta₀.₆Sc₀.₄O₂.₁ on 4H-SiC", "family": "amorphous insulators on GaN and silicon carbide", "design": {"channel": "4H-SiC", "host": "Ta", "guest": "Sc", "share": 0.4, "nitrogen": 0}, "what": "one cell of amorphous Ta₀.₆Sc₀.₄O₂.₁", "formula": "Sc13Ta19O67", "method": "Quenched from the melt with the learned potential PET-MAD, which also gave the vibrations, and relaxed with its cell in r²SCAN (our DFT code). The gap with vibrations is from one snapshot, so its difference from the gap at rest is noisy. A gap is at Γ. It passes over one filled level for every 20 anions, and up to as many empty ones that are spread over fewer than ten atoms. The optical permittivity is from r²SCAN in VASP.", "check_against_measurements": {"summary": "Barriers for holes were compared with 18 photoemission values from three groups, mostly of simple oxides on GaN. A change of insulator within one group's values was 0.63 eV off, against 1.03 eV for predicting no change, but among the metal oxides alone it was hardly better than predicting no change. Barriers for electrons failed the same check (1.6 eV off, no better than no change), and oxynitrides, the interface's own dipole and the other properties are unchecked.", "properties": {"barrier for holes": {"bar": "missed, with an error in a change of 0.63 eV, where 0.5 was allowed and predicting no change gives 1.03", "least_change_taken_as_resolved": "0.65 eV"}}, "failed": {"barrier for electrons": "an error in a change of 1.63 eV, against a bar of 0.50 and 1.60 for predicting no change"}}, "known_limit": "Against 12 measured cases on GaN and SiC, ten of this method's conduction edges were within about 0.8 eV, as often high as low. MgO's was about 3 eV too low, and that of an oxide of Al and Ti 1.5 eV too high. So a change in the barrier for electrons between insulators was no better than predicting none.", "caveats": ["By our own rule, a cell is partly crystallised if its cations' strongest Bragg peak is over half a perfect crystal's. Glassy ones have 0.15 to 0.4 of it, and some lie between.", "The hybrid's gaps of these glasses can miss those of real films by about 2 eV either way. Silica's is 9.9 eV against a measured 8.9 (Afanas'ev and Stesmans, 2000), and MgO's barriers on GaN are 2.3 eV for holes and 0.1 for electrons, against a measured 1.2 and 2.8 (Supardan and colleagues, 2019)."], "quench_ps": 14.7, "partly_crystallised": false, "density_g_cm3": 5.913, "optical_permittivity_zz": 3.803, "gap_ev": {"r2scan": 4.179, "hse06": 5.282, "dielectric_dependent_pbe0": 6.178, "dielectric_dependent_pbe0_with_vibrations": 5.883}, "cations": {"Sc": {"anions_around": 5.692, "median_bond_angstrom": 2.082}, "Ta": {"anions_around": 5.632, "median_bond_angstrom": 1.971}}, "largest_force_left_ev_angstrom": 0.028, "structure_from_learned_potential": {"lattice_angstrom": [[11.24, 0.0, 0.0], [0.0, 11.24, 0.0], [0.0, 0.0, 11.24]], "sites_fractional": [["O", 0.8836, 0.8366, 0.4944], ["Sc", 0.6328, 0.1166, 0.5008], ["Ta", 0.9032, 0.9618, 0.353], ["O", 0.3347, 0.3363, 0.6082], ["O", 0.7557, 0.9952, 0.4459], ["O", 0.6029, 0.5027, 0.7191], ["O", 0.2204, 0.8084, 0.162], ["Sc", 0.4597, 0.593, 0.2784], ["O", 0.1472, 0.4886, 0.2387], ["O", 0.5242, 0.1691, 0.6383], ["Ta", 0.9346, 0.2415, 0.7386], ["O", 0.0218, 0.7184, 0.033], ["O", 0.5582, 0.379, 0.5094], ["O", 0.7385, 0.2462, 0.4198], ["O", 0.2429, 0.6037, 0.9807], ["Ta", 0.1762, 0.2615, 0.5912], ["O", 0.8985, 0.4252, 0.7173], ["O", 0.3522, 0.8212, 0.9542], ["Ta", 0.6963, 0.4106, 0.4182], ["O", 0.5585, 0.7411, 0.6481], ["O", 0.0751, 0.9043, 0.4078], ["Ta", 0.5094, 0.8715, 0.3482], ["O", 0.5881, 0.6981, 0.8958], ["O", 0.9748, 0.6422, 0.6017], ["Ta", 0.6512, 0.1241, 0.7916], ["O", 0.0956, 0.857, 0.6668], ["O", 0.5356, 0.9429, 0.5049], ["O", 0.1384, 0.4659, 0.5853], ["Ta", 0.9734, 0.4858, 0.2292], ["O", 0.3696, 0.424, 0.854], ["Sc", 0.4014, 0.3209, 0.4283], ["Ta", 0.9361, 0.4792, 0.893], ["O", 0.998, 0.2802, 0.5756], ["O", 0.9671, 0.1095, 0.3942], ["O", 0.6183, 0.5274, 0.3196], ["O", 0.8062, 0.5824, 0.8614], ["O", 0.0172, 0.3024, 0.2167], ["Ta", 0.1856, 0.7686, 0.0091], ["O", 0.3063, 0.0447, 0.8273], ["O", 0.693, 0.9949, 0.664], ["O", 0.2289, 0.1055, 0.6088], ["Ta", 0.4123, 0.9735, 0.9496], ["Sc", 0.1424, 0.9901, 0.7729], ["O", 0.9985, 0.9084, 0.2002], ["O", 0.7593, 0.6714, 0.1168], ["Ta", 0.3256, 0.4648, 0.0101], ["Sc", 0.7048, 0.0414, 0.0932], ["O", 0.7783, 0.2056, 0.697], ["Ta", 0.4639, 0.1226, 0.2227], ["Ta", 0.0504, 0.7843, 0.5325], ["O", 0.2046, 0.3036, 0.41], ["Ta", 0.8957, 0.7886, 0.1239], ["O", 0.7354, 0.0986, 0.9274], ["O", 0.5477, 0.7472, 0.22], ["Ta", 0.9624, 0.4831, 0.5713], ["O", 0.6513, 0.7691, 0.4281], ["O", 0.8, 0.8401, 0.2665], ["O", 0.9268, 0.646, 0.2599], ["O", 0.5861, 0.1813, 0.1367], ["O", 0.9494, 0.4864, 0.0609], ["Ta", 0.4022, 0.7317, 0.5905], ["Sc", 0.1796, 0.9453, 0.2663], ["O", 0.8257, 0.0739, 0.2214], ["Ta", 0.6725, 0.6414, 0.7689], ["O", 0.438, 0.5143, 0.1169], ["Sc", 0.5017, 0.3548, 0.7054], ["O", 0.4158, 0.7277, 0.4179], ["Ta", 0.1872, 0.2806, 0.2305], ["Sc", 0.6298, 0.7733, 0.0474], ["O", 0.3659, 0.9565, 0.3117], ["Sc", 0.2261, 0.4781, 0.7436], ["Sc", 0.8754, 0.2213, 0.2979], ["Sc", 0.1899, 0.5203, 0.4138], ["O", 0.7933, 0.5007, 0.5129], ["O", 0.1743, 0.1201, 0.2246], ["O", 0.8211, 0.4101, 0.2805], ["O", 0.0039, 0.4715, 0.4073], ["Sc", 0.7356, 0.6756, 0.2957], ["O", 0.0793, 0.5304, 0.8344], ["O", 0.2307, 0.342, 0.0707], ["Ta", 0.7114, 0.8598, 0.5641], ["O", 0.5861, 0.9879, 0.2538], ["O", 0.3687, 0.0627, 0.0857], ["O", 0.3622, 0.4892, 0.3808], ["O", 0.1318, 0.8974, 0.9228], ["Sc", 0.4001, 0.0386, 0.6684], ["O", 0.519, 0.0079, 0.8126], ["O", 0.9287, 0.3088, 0.8967], ["O", 0.3374, 0.8713, 0.6414], ["O", 0.174, 0.6895, 0.4702], ["O", 0.3313, 0.6075, 0.6691], ["O", 0.7727, 0.7526, 0.6809], ["O", 0.1451, 0.3028, 0.7494], ["O", 0.4971, 0.1665, 0.3904], ["O", 0.3669, 0.2677, 0.2463], ["O", 0.5747, 0.2642, 0.8359], ["O", 0.7911, 0.8781, 0.0302], ["O", 0.0035, 0.096, 0.7634], ["O", 0.5617, 0.9373, 0.0268]]}, "structure_after_r2scan": {"lattice_angstrom": [[11.29, 0.065, 0.103], [0.065, 11.284, -0.011], [0.103, -0.011, 11.231]], "sites_fractional": [["O", 0.8752, 0.8325, 0.4883], ["Sc", 0.6263, 0.1176, 0.4929], ["Ta", 0.8978, 0.9628, 0.3511], ["O", 0.3367, 0.3414, 0.6075], ["O", 0.7491, 0.9939, 0.4456], ["O", 0.6012, 0.5077, 0.7163], ["O", 0.2183, 0.8137, 0.1565], ["Sc", 0.4608, 0.5944, 0.2784], ["O", 0.1463, 0.4867, 0.2366], ["O", 0.5313, 0.1723, 0.6399], ["Ta", 0.9504, 0.2357, 0.7448], ["O", 0.0251, 0.7197, 0.0353], ["O", 0.5564, 0.379, 0.5074], ["O", 0.7314, 0.2448, 0.4108], ["O", 0.2463, 0.6009, 0.9792], ["Ta", 0.1828, 0.2614, 0.5917], ["O", 0.9055, 0.418, 0.7201], ["O", 0.3572, 0.8224, 0.9561], ["Ta", 0.696, 0.4108, 0.4168], ["O", 0.5547, 0.7467, 0.6537], ["O", 0.067, 0.9056, 0.4057], ["Ta", 0.5024, 0.8731, 0.3515], ["O", 0.5904, 0.6985, 0.8989], ["O", 0.9673, 0.6371, 0.5952], ["Ta", 0.658, 0.1286, 0.7916], ["O", 0.0884, 0.8491, 0.6578], ["O", 0.5257, 0.946, 0.5121], ["O", 0.1387, 0.4658, 0.5856], ["Ta", 0.9734, 0.4855, 0.2283], ["O", 0.372, 0.4234, 0.8511], ["Sc", 0.4013, 0.3254, 0.4268], ["Ta", 0.9377, 0.4772, 0.8923], ["O", 0.0074, 0.2745, 0.5771], ["O", 0.9575, 0.1103, 0.3926], ["O", 0.6199, 0.5345, 0.3254], ["O", 0.8054, 0.5778, 0.859], ["O", 0.0184, 0.3034, 0.2162], ["Ta", 0.1889, 0.7658, 0.0048], ["O", 0.311, 0.0432, 0.8299], ["O", 0.6927, 0.9954, 0.6647], ["O", 0.243, 0.1082, 0.6076], ["Ta", 0.4145, 0.9746, 0.951], ["Sc", 0.1592, 0.9769, 0.7575], ["O", 0.9946, 0.9084, 0.1988], ["O", 0.757, 0.6733, 0.1223], ["Ta", 0.3311, 0.4633, 0.0099], ["Sc", 0.7024, 0.0389, 0.0939], ["O", 0.7955, 0.1977, 0.7058], ["Ta", 0.4586, 0.122, 0.2235], ["Ta", 0.0407, 0.7796, 0.5248], ["O", 0.2069, 0.3061, 0.4095], ["Ta", 0.8946, 0.7879, 0.1233], ["O", 0.7334, 0.0997, 0.9307], ["O", 0.5385, 0.752, 0.2232], ["Ta", 0.9635, 0.4772, 0.5715], ["O", 0.6445, 0.7745, 0.4285], ["O", 0.7961, 0.8421, 0.2649], ["O", 0.9256, 0.6455, 0.2628], ["O", 0.5824, 0.1793, 0.1392], ["O", 0.9472, 0.4869, 0.0616], ["Ta", 0.3995, 0.7393, 0.5995], ["Sc", 0.1747, 0.9465, 0.2644], ["O", 0.8229, 0.0734, 0.2196], ["Ta", 0.6737, 0.6414, 0.7699], ["O", 0.4405, 0.5149, 0.1166], ["Sc", 0.5045, 0.3583, 0.7042], ["O", 0.4114, 0.7324, 0.4284], ["Ta", 0.1881, 0.2826, 0.23], ["Sc", 0.6275, 0.7725, 0.051], ["O", 0.3598, 0.9566, 0.3131], ["Sc", 0.2276, 0.4789, 0.743], ["Sc", 0.8733, 0.2216, 0.2917], ["Sc", 0.1875, 0.5182, 0.4119], ["O", 0.7923, 0.4872, 0.5198], ["O", 0.1747, 0.1225, 0.2271], ["O", 0.8205, 0.411, 0.2802], ["O", 0.0019, 0.464, 0.4066], ["Sc", 0.7383, 0.6798, 0.3016], ["O", 0.0798, 0.5315, 0.8356], ["O", 0.2347, 0.3424, 0.0698], ["Ta", 0.7055, 0.8612, 0.5655], ["O", 0.5818, 0.99, 0.2607], ["O", 0.3672, 0.0634, 0.0871], ["O", 0.3607, 0.4929, 0.3783], ["O", 0.1379, 0.8841, 0.9064], ["Sc", 0.4113, 0.0397, 0.6709], ["O", 0.5243, 0.0153, 0.8177], ["O", 0.9401, 0.3067, 0.9014], ["O", 0.3276, 0.8762, 0.656], ["O", 0.1629, 0.6873, 0.4563], ["O", 0.3276, 0.612, 0.6687], ["O", 0.7692, 0.7513, 0.6784], ["O", 0.1488, 0.3038, 0.7504], ["O", 0.4865, 0.1659, 0.393], ["O", 0.3676, 0.2711, 0.2443], ["O", 0.5852, 0.2724, 0.8323], ["O", 0.7914, 0.876, 0.0297], ["O", 0.0239, 0.0917, 0.762], ["O", 0.5627, 0.9368, 0.03]]}, "run_times": ["r²SCAN and HSE06 on the channel's crystal in our DFT code (8 atoms): 8 s on 16 vCPUs (Intel Xeon).", "melt, quench and vibrations of the glass with PET-MAD, 6 runs (99 atoms): 2,067 to 2,148 s each on 4 vCPUs (AMD EPYC).", "r²SCAN relaxation of the glass in our DFT code, 6 runs (99 atoms): 135 to 538 s each on 16 vCPUs (AMD EPYC, Intel Xeon).", "levels of the glass in our DFT code, once with HSE06 and twice with dielectric-dependent PBE0, 6 runs (99 atoms): 218 to 419 s each on 16 vCPUs (AMD EPYC).", "melt and quench of the insulator on the channel with PET-MAD, 10 runs (273 atoms): 641 to 1,778 s each on 16 vCPUs (AMD EPYC, Intel Xeon).", "r²SCAN relaxation of the stack in our DFT code, 10 runs (369 atoms): 207 to 399 s each on 16 vCPUs (AMD EPYC, Intel Xeon)."]}